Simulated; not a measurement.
{"material": "amorphous Hf₅₁Zr₂₄La₁₈Y₇ oxide", "family": "amorphous high-κ oxides", "design": {"base": "Hf", "second": "Y", "second_percent": 7, "third": "Zr", "third_percent": 24, "fourth": "La", "fourth_percent": 18, "nitrogen": 0}, "nominal_atomic_percent": {"Hf": 17.74, "La": 6.26, "O": 65.22, "Y": 2.43, "Zr": 8.35}, "method": "One cell of this glass, which learned potentials quenched from the melt and DFT then relaxed. One cell's values scatter about the glass's. Springs kept the hot anions from pairing. So fast a quench leaves more disorder than a real glass has, and the composition may really crystallise or unmix. VASP then calculated the cells in r²SCAN+rVV10 at one k-point, without spin. A cell counts as relaxed if no force is over 0.15 eV/Å. A learned potential proposes how the ions follow a strain or a field, and directions in which it slides are pinned. That can leave one cell's modulus a fifth too high. The moduli are Voigt's averages, an upper bound. Neighbours are counted within 1.32 times the cation's usual distance to its three nearest anions, and their means are over the cations. The mean bond length averages each kind of bond's median. The formation energy is from the elements' crystals and molecules, whose runs had their own cutoff and k-meshes, with no correction. The electrons' responses are plain r²SCAN's. The spectrum is of independent electrons on a finer mesh, with the empty bands raised by HSE06's shift. Tauc's line is fitted where α is 30,000 to 200,000 per cm, and no gap is given where it ends well below the cells' lowest transitions. The index is at 633 nm, from ε∞ in a finite field, with that spectrum's dispersion.", "check_against_measurements": {"summary": "Against measurements on dense films and bulk glasses of oxides and oxynitrides, this method's mean error, and its root-mean-square error in a change, were: density 1% low and 5% (45 cases); Young's modulus 18% low and 21% (29 cases); index 1% high and 3% (34 cases); dielectric constant κ 3% low and 37% (76 cases); Tauc gap 13% low and 23% (31 cases, and 1 with no value). Over amorphous materials of all sorts, they were 1% high and 2% for 50 bond lengths, and 1% high and 13% for 53 coordination numbers. No formation energy or thermal conductivity was compared.", "properties": {"density": {"bar": "met", "least_change_taken_as_resolved": "12%"}, "Young's modulus": {"bar": "missed, with an error in a change of 21% (23% among films), against a bar of 11% and 64% for predicting no change", "least_change_taken_as_resolved": "26%"}, "refractive index": {"bar": "missed, with an error in a change of 4.1% among films, against a bar of 3.5% and 19% for predicting no change", "least_change_taken_as_resolved": "7%"}, "dielectric constant κ": {"bar": "missed, with an error in a change of 37% (45% among films), against a bar of 15% and 90% for predicting no change", "least_change_taken_as_resolved": "57%"}, "Tauc gap": {"bar": "missed, with an error in a change of 23%, against a bar of 9% and 39% for predicting no change", "least_change_taken_as_resolved": "26%"}, "mean bond length": {"bar": "missed, with an error in a change of 2.7% among films, against a bar of 2% and 22% for predicting no change", "least_change_taken_as_resolved": "4%"}, "mean coordination number": {"bar": "missed, with an error in a change of 13% (15% among films), against a bar of 10% and 69% for predicting no change", "least_change_taken_as_resolved": "17%"}}}, "atoms_in_the_cell": {"Hf": 17, "La": 7, "O": 65, "Y": 3, "Zr": 8}, "density_g_per_cm3": 7.614, "youngs_modulus_gpa": 123.005, "mean_coordination": 6.714, "mean_bond_length_angstrom": 2.243, "formation_energy_ev_per_atom": -3.738, "bulk_modulus_gpa": 116.593, "shear_modulus_gpa": 46.446, "failures": [], "structure_from_the_learned_potential": {"cubic_cell_side_angstrom": 11.038, "positions_angstrom": {"Hf": [[5.249, 10.864, 6.625], [5.551, 8.34, 8.85], [7.173, 5.052, 2.7], [2.628, 8.724, 7.315], [1.963, 8.602, 4.127], [6.637, 5.502, 6.193], [3.08, 5.763, 6.29], [1.584, 4.142, 2.636], [3.685, 10.635, 1.652], [1.242, 3.27, 10.607], [1.342, 3.275, 7.37], [4.13, 5.831, 3.165], [0.249, 10.996, 6.316], [0.096, 6.344, 8.933], [5.746, 8.574, 4.321], [4.714, 2.842, 8.43], [9.274, 8.24, 3.29]], "La": [[2.551, 7.143, 10.886], [10.715, 5.828, 5.221], [3.295, 2.155, 4.717], [6.991, 0.858, 3.448], [8.904, 3.479, 7.902], [6.787, 5.363, 10.069], [0.071, 0.217, 1.822]], "O": [[2.132, 10.158, 2.767], [5.01, 3.824, 10.219], [5.067, 7.256, 10.523], [2.705, 3.356, 0.924], [6.423, 9.562, 10.338], [5.391, 5.126, 1.558], [10.742, 4.237, 3.6], [8.48, 1.66, 5.338], [9.613, 9.807, 6.709], [3.295, 9.959, 10.891], [9.705, 9.383, 1.71], [0.338, 7.773, 3.454], [1.646, 1.164, 10.729], [9.294, 1.844, 2.693], [0.116, 2.848, 8.888], [2.558, 5.994, 1.897], [7.444, 9.05, 3.153], [4.119, 9.795, 8.298], [9.624, 5.119, 9.556], [1.768, 9.846, 5.744], [5.163, 1.063, 4.993], [6.805, 6.904, 8.247], [8.039, 7.212, 0.236], [3.928, 1.177, 7.4], [7.362, 0.739, 0.858], [6.639, 1.145, 7.789], [8.17, 4.508, 0.941], [4.755, 5.603, 5.217], [1.604, 5.221, 9.911], [2.679, 2.685, 9.007], [0.047, 7.251, 10.807], [1.919, 7.401, 5.868], [1.268, 1.792, 6.006], [1.581, 7.88, 8.728], [4.372, 9.33, 5.688], [4.415, 1.342, 2.089], [10.274, 1.858, 0.112], [10.518, 3.583, 6.195], [9.972, 1.161, 7.489], [0.272, 4.217, 1.073], [6.675, 2.989, 2.243], [3.812, 3.785, 3.104], [7.254, 4.536, 4.586], [6.867, 9.512, 7.664], [5.124, 9.63, 2.457], [6.921, 10.351, 5.325], [8.859, 6.358, 2.803], [6.726, 7.467, 5.664], [3.351, 3.8, 6.861], [3.983, 7.163, 7.612], [4.889, 1.23, 9.903], [9.401, 7.804, 5.246], [1.281, 2.218, 3.247], [8.62, 5.715, 6.743], [6.01, 6.853, 3.05], [6.21, 4.126, 7.685], [1.091, 5.329, 7.27], [0.037, 10.203, 10.66], [1.351, 10.881, 8.203], [7.744, 2.54, 9.945], [3.716, 7.765, 3.714], [2.163, 5.119, 4.505], [9.695, 7.752, 8.492], [8.789, 10.853, 9.391], [10.735, 0.258, 4.421]], "Y": [[9.435, 8.861, 10.488], [6.397, 8.305, 1.127], [9.884, 5.823, 0.857]], "Zr": [[8.456, 2.469, 0.866], [6.921, 0.52, 9.922], [10.381, 2.355, 4.431], [8.221, 0.225, 6.764], [3.009, 0.421, 9.389], [10.728, 0.679, 9.487], [4.702, 3.18, 1.196], [8.379, 7.998, 6.981]]}}, "structure_relaxed_by_dft": {"cubic_cell_side_angstrom": 10.964, "positions_angstrom": {"Hf": [[5.284, 10.787, 6.522], [5.449, 8.295, 8.631], [7.087, 5.279, 2.306], [2.412, 8.715, 7.34], [1.799, 8.445, 3.987], [6.634, 5.592, 5.916], [3.049, 5.792, 6.378], [1.752, 3.942, 2.642], [3.35, 10.783, 1.561], [1.198, 2.906, 10.642], [1.329, 3.321, 7.527], [4.138, 5.67, 3.232], [0.328, 10.963, 6.274], [10.928, 6.274, 9.084], [5.399, 8.495, 4.145], [4.882, 2.891, 8.28], [8.606, 8.224, 3.588]], "La": [[3.291, 5.764, 10.657], [10.752, 5.879, 5.282], [3.324, 2.275, 4.912], [6.894, 0.951, 3.346], [8.733, 3.349, 7.604], [7.207, 5.533, 9.858], [10.782, 0.057, 1.934]], "O": [[1.818, 9.976, 2.633], [4.974, 4.14, 9.899], [5.129, 7.204, 10.274], [2.853, 3.46, 0.742], [6.588, 9.481, 10.141], [5.182, 5.123, 1.367], [10.824, 4.301, 3.565], [8.431, 1.977, 5.405], [9.647, 9.757, 6.952], [3.848, 9.97, 10.829], [9.52, 9.052, 2.023], [0.416, 7.248, 3.328], [1.995, 0.901, 0.117], [9.24, 1.97, 2.707], [0.101, 2.592, 8.916], [2.549, 5.797, 1.938], [7.0, 9.324, 3.009], [4.061, 9.785, 8.211], [9.382, 4.956, 9.059], [1.77, 9.766, 5.634], [4.995, 0.85, 4.818], [6.591, 6.859, 7.807], [7.579, 7.101, 0.633], [4.028, 1.213, 7.359], [7.612, 0.735, 0.869], [6.593, 1.242, 7.788], [8.579, 4.696, 0.976], [4.727, 6.09, 5.297], [1.359, 4.826, 9.72], [2.653, 2.482, 9.043], [10.678, 6.995, 10.898], [1.887, 7.352, 5.81], [1.374, 1.786, 6.159], [1.124, 7.839, 8.477], [4.429, 9.133, 5.784], [4.636, 1.286, 1.927], [10.372, 1.689, 0.12], [10.571, 3.616, 6.187], [9.987, 1.195, 7.331], [0.341, 3.986, 1.134], [6.766, 3.148, 1.847], [3.921, 3.607, 3.012], [6.646, 4.661, 4.148], [6.824, 9.47, 7.506], [4.611, 9.597, 2.527], [7.084, 10.545, 5.32], [8.684, 6.312, 3.14], [7.027, 7.619, 5.17], [3.422, 3.846, 7.01], [3.748, 7.147, 7.815], [4.967, 1.504, 9.99], [9.634, 8.029, 5.269], [1.41, 2.086, 3.323], [8.583, 5.769, 6.414], [5.798, 6.935, 2.821], [6.281, 4.074, 7.3], [1.157, 5.335, 7.258], [10.729, 10.023, 10.692], [1.41, 10.695, 8.253], [7.683, 2.677, 9.953], [3.509, 7.622, 3.628], [2.417, 4.889, 4.558], [9.183, 7.566, 8.72], [8.644, 10.943, 9.145], [10.514, 0.322, 4.492]], "Y": [[9.095, 8.625, 10.717], [5.841, 8.496, 0.996], [10.394, 5.919, 1.756]], "Zr": [[8.645, 2.672, 0.821], [6.907, 0.606, 9.981], [10.266, 2.418, 4.464], [8.22, 0.255, 6.839], [3.166, 0.422, 9.351], [10.58, 0.475, 9.354], [4.859, 3.048, 0.979], [8.37, 8.012, 6.927]]}}, "run_times": ["melt and quench on the learned potential PET-MAD-S 1.6 (with VASP's single points, to correct its pressure), 6 runs (98 to 103 atoms): 4,274 to 8,257 s each on 4 vCPUs (AMD EPYC, Intel Xeon).", "r²SCAN+rVV10 relaxation in VASP, 6 runs (98 to 103 atoms): 377 to 4,743 s each on 16 vCPUs (AMD EPYC, Intel Xeon).", "r²SCAN response to a field in VASP, 4 runs (98 to 103 atoms): 2,362 to 3,726 s each on 16 vCPUs (AMD EPYC, Intel Xeon).", "r²SCAN+rVV10 force constants in VASP, 4 runs (98 to 103 atoms): 761 to 1,417 s each on 16 vCPUs (AMD EPYC, Intel Xeon).", "r²SCAN+rVV10 elastic constants in VASP, 6 runs (98 to 103 atoms): 1,256 to 1,651 s each on 16 vCPUs (AMD EPYC, Intel Xeon).", "HSE06 levels in VASP, 4 runs (98 to 103 atoms): 306 to 360 s each on 16 vCPUs (AMD EPYC, Intel Xeon).", "r²SCAN optical spectrum in VASP, 4 runs (98 to 103 atoms): 816 to 1,203 s each on 16 vCPUs (AMD EPYC, Intel Xeon)."]}